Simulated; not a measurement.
{"material": "amorphous SiO₂/largely crystalline HfO₂ with an oxide layer of 75% P and 25% Ta", "family": "dipole layers between amorphous silica and largely crystalline hafnia", "design": {"dopant": "Ta", "codopant": "P", "share": 75}, "added_cations_1e14_per_cm2": {"P": 5.44, "Ta": 1.81}, "method": "Learned potentials made this structure. NEP89 quenched the two films, and PET-MAD relaxed them, and then, with every mass set to 25 u, melted the middle of the stack at 5000 K, held it at 3200 K for 4.5 ps, cooled it to 1400 K in 9 ps and then to 100 K, and relaxed it. r²SCAN at 500 eV (PAW, Γ point, dipole correction) then relaxed it for up to 12 steps, towards 0.12 eV/Å. Atoms tagged 0 stayed where the potentials put them, and those tagged 2 moved as one body. The undoped stacks' and crystalline oxides' values were calculated beforehand in the DFT code, with the same PAW files. A threshold shift is the vacuum step of a blank, which is the same stack with a layer of HfO₂, less this stack's. In trials with P alone, no chain of bonds joined the silica to the hafnia in 3 of 16 cells. The shift of such a cell is that of two separate faces with the oxide between them, and not of a bonded gate stack.", "check_against_measurements": "This method missed its check: for six elements, differences between mean shifts were 0.32 V off, where 0.25 was allowed and predicting no change gives 0.44. That supports a large change's direction, and not its size. The other quantities are unchecked.", "limits": "There is no silicon channel, gate metal or fixed charge, and the layer was put at the interface by hand. The potentials have no explicit long-range electrostatics. PET-MAD's energies favour large dipoles more than r²SCAN's do, so it probably exaggerates differences between layers. The slab's free faces can set its gap. The melt's height is fixed by an assumed volume for each oxide, which the added thickness mostly repeats.", "note": "This is one small glass. Its step scatters from glass to glass by 0.6 to 1.2 V, depending on the layer, so only the mean of many is a prediction. A state's shares are as the DFT code divides it among the atoms, and another division would give other shares.", "zero_of_the_shifts": "The blank only adds HfO₂ to HfO₂, which should shift nothing, yet its vacuum step lies 0.26 ± 0.05 V from that of the stack with no layer, for an unknown cause. So the zero of these shifts is unsure by about that much, and those from the blank were mostly more negative than the measured ones.", "r2SCAN": {"vacuum_step_hafnia_less_silica_eV": -0.417, "slab_gap_eV": 3.762, "highest_filled_state_shares": {"Si": 0.0, "O": 0.95, "Hf": 0.01, "P": 0.03, "Ta": 0.01}, "lowest_empty_state_shares": {"Si": 0.0, "O": 0.37, "Hf": 0.16, "P": 0.01, "Ta": 0.45}, "threshold_shift_V": -1.424, "largest_force_left_eV_per_angstrom": 1.84, "dopants": {"P": {"effective_coordination_number": 3.9, "oxygen_bond_angstrom": 1.539, "share_of_its_oxygens_on_Si": 0.39, "share_of_its_oxygens_on_Hf": 0.39}, "Ta": {"effective_coordination_number": 4.67, "oxygen_bond_angstrom": 1.918, "share_of_its_oxygens_on_Si": 0.1, "share_of_its_oxygens_on_Hf": 0.7}}, "Si_O_Si_bridges": 43, "oxygens_on_one_Si": 11, "O_O_bonds": 0}, "structure_from_the_learned_potentials": {"cell_angstrom": [10.5, 10.5, 30.0], "elements": "Si O O O O Si Si O O O Si O Si O O Si Si O Si Si O O O O O O O Si O O Si O O O O O O O Si O Si Si O O Si O Si O O O O Si O O O O Si O O O Si O O Si O O Si O O Si Si Si O O O O Hf O O Hf Hf O O O O O Hf O O O O O Hf O O O Hf O O O O O O Hf O O Hf Hf Hf O O O O O Hf O O Hf Hf Hf O O Hf O O Hf O O O O Hf Hf O O Hf O Hf O Hf Hf O Hf Hf O O O O O O P P O O O O P O P O O O P P O O O O O Ta O O Ta", "tags": "1111101001001000110101010100110100111100100110101001001000011110010110111121112112111211121211222122111121221212211111122222212121221122221222221111111111111111111111111111", "positions_angstrom": [[10.214, 3.84, 13.507], [6.795, 5.312, 11.231], [3.025, 8.733, 11.085], [6.923, 9.6, 12.022], [5.851, 3.621, 14.896], [1.683, 9.349, 5.789], [9.174, 6.825, 9.508], [3.358, 4.165, 8.385], [4.925, 0.256, 5.547], [8.394, 7.972, 10.435], [9.61, 0.079, 5.974], [5.833, 0.377, 8.014], [3.846, 2.176, 11.479], [0.012, 7.313, 8.666], [5.95, 8.423, 5.218], [5.747, 9.278, 8.284], [8.296, 1.888, 9.861], [2.642, 3.354, 11.709], [7.364, 8.308, 6.062], [4.905, 3.906, 13.624], [2.105, 6.207, 7.633], [0.76, 4.917, 12.797], [8.967, 1.576, 5.796], [10.229, 2.624, 12.395], [4.511, 8.769, 7.338], [5.605, 9.253, 9.88], [7.072, 8.589, 7.645], [4.584, 9.181, 5.744], [7.04, 1.01, 10.335], [1.564, 0.683, 11.594], [1.116, 0.447, 8.094], [5.05, 3.093, 12.248], [8.209, 4.13, 6.486], [3.106, 8.949, 5.066], [8.767, 4.542, 12.876], [2.87, 6.13, 12.034], [8.186, 3.325, 10.548], [4.686, 0.692, 11.549], [8.014, 2.541, 6.718], [8.266, 6.064, 8.386], [7.926, 8.347, 11.964], [0.682, 6.831, 7.261], [0.907, 7.991, 6.183], [9.87, 0.14, 12.831], [5.995, 10.452, 10.956], [1.533, 2.036, 8.079], [0.003, 1.218, 11.774], [8.243, 2.182, 8.29], [1.589, 5.095, 10.104], [2.145, 10.183, 7.101], [6.48, 2.259, 6.31], [1.729, 9.689, 10.912], [10.131, 0.107, 7.531], [10.202, 5.732, 6.605], [1.14, 2.946, 14.379], [7.892, 6.78, 5.892], [8.597, 5.654, 6.836], [3.987, 2.076, 7.119], [8.492, 9.428, 5.654], [9.415, 5.674, 10.616], [1.927, 4.814, 11.702], [3.689, 6.592, 9.587], [9.698, 1.175, 10.347], [5.31, 1.259, 6.751], [0.48, 10.253, 5.095], [3.606, 2.059, 9.805], [3.064, 2.584, 8.318], [1.375, 10.037, 9.405], [5.138, 7.234, 11.558], [2.675, 5.5, 8.952], [3.568, 7.21, 11.07], [8.382, 4.673, 11.353], [4.019, 5.427, 21.205], [2.82, 2.191, 16.066], [2.082, 9.291, 23.12], [0.443, 7.397, 20.532], [9.075, 0.869, 20.661], [8.586, 0.892, 16.117], [9.081, 9.291, 23.118], [5.55, 9.488, 20.502], [2.416, 6.887, 20.805], [3.833, 8.965, 24.933], [3.924, 0.078, 21.307], [2.771, 6.153, 16.3], [3.489, 2.479, 20.547], [2.078, 1.318, 22.918], [7.129, 7.516, 17.807], [1.755, 4.924, 20.57], [1.726, 9.524, 19.689], [5.581, 4.039, 23.119], [7.157, 0.112, 21.329], [9.082, 4.043, 23.122], [5.679, 6.55, 20.634], [7.278, 5.434, 21.307], [3.831, 1.272, 24.873], [0.33, 6.524, 24.883], [3.833, 10.404, 23.402], [6.561, 6.313, 16.287], [7.332, 6.523, 24.878], [2.083, 4.043, 23.117], [0.36, 0.202, 21.432], [5.558, 0.625, 19.387], [6.582, 5.793, 18.873], [5.596, 1.896, 20.823], [0.334, 3.713, 24.932], [9.266, 9.354, 20.084], [5.581, 7.818, 24.509], [0.331, 10.406, 23.403], [3.653, 4.186, 19.531], [7.33, 3.713, 24.934], [0.342, 2.195, 20.069], [0.331, 8.966, 24.932], [9.079, 1.319, 22.922], [7.05, 7.98, 21.077], [0.397, 4.115, 19.372], [5.614, 3.715, 19.932], [9.467, 5.12, 20.422], [7.688, 4.184, 19.62], [8.872, 7.09, 20.8], [9.081, 7.819, 24.509], [9.083, 6.57, 22.924], [3.833, 6.522, 24.881], [5.581, 2.567, 24.508], [5.579, 1.318, 22.922], [0.331, 1.272, 24.875], [9.097, 2.794, 16.597], [7.33, 8.964, 24.933], [4.128, 7.949, 20.975], [5.579, 6.566, 22.925], [0.488, 2.124, 17.015], [9.082, 2.567, 24.508], [2.081, 7.82, 24.512], [9.217, 3.819, 18.306], [7.692, 2.499, 20.676], [0.332, 5.158, 23.409], [5.582, 9.289, 23.116], [3.832, 5.156, 23.407], [7.332, 1.272, 24.879], [2.058, 0.914, 20.533], [7.332, 5.155, 23.407], [2.08, 6.57, 22.928], [2.082, 2.568, 24.504], [7.333, 10.406, 23.405], [3.831, 3.714, 24.932], [2.385, 0.976, 18.289], [0.548, 8.806, 11.634], [8.55, 0.966, 18.564], [0.833, 9.005, 14.201], [7.157, 3.432, 17.299], [6.088, 6.239, 12.222], [1.999, 6.366, 17.522], [9.497, 3.771, 15.001], [7.164, 7.133, 12.814], [8.901, 7.281, 18.717], [0.815, 5.436, 17.851], [2.589, 2.615, 14.502], [2.972, 6.314, 18.841], [10.453, 9.19, 13.068], [9.136, 8.366, 13.044], [7.579, 9.428, 17.25], [10.037, 9.804, 17.48], [8.653, 10.5, 17.367], [1.955, 2.108, 17.406], [2.181, 3.387, 18.256], [3.24, 1.604, 13.609], [5.332, 5.485, 13.3], [1.313, 7.768, 17.675], [5.665, 8.153, 18.962], [5.918, 4.564, 16.565], [3.416, 3.959, 14.313], [4.484, 4.304, 17.625], [0.24, 8.725, 18.966]]}, "structure_after_r2SCAN": {"cell_angstrom": [10.5, 10.5, 30.0], "elements": "Si O O O O Si Si O O O Si O Si O O Si Si O Si Si O O O O O O O Si O O Si O O O O O O O Si O Si Si O O Si O Si O O O O Si O O O O Si O O O Si O O Si O O Si O O Si Si Si O O O O Hf O O Hf Hf O O O O O Hf O O O O O Hf O O O Hf O O O O O O Hf O O Hf Hf Hf O O O O O Hf O O Hf Hf Hf O O Hf O O Hf O O O O Hf Hf O O Hf O Hf O Hf Hf O Hf Hf O O O O O O P P O O O O P O P O O O P P O O O O O Ta O O Ta", "tags": "1111101001001000110101010100110100111100100110101001001000011110010110111121112112111211121211222122111121221212211111122222212121221122221222221111111111111111111111111111", "positions_angstrom": [[10.198, 3.953, 13.265], [6.802, 5.327, 11.104], [3.11, 8.755, 11.01], [6.966, 9.478, 12.07], [6.705, 3.466, 14.526], [1.683, 9.349, 5.789], [9.205, 6.77, 9.509], [3.358, 4.165, 8.385], [4.925, 0.256, 5.547], [8.466, 7.876, 10.489], [9.61, 0.079, 5.974], [5.833, 0.377, 8.014], [4.019, 2.158, 11.5], [0.012, 7.313, 8.666], [5.95, 8.423, 5.218], [5.747, 9.278, 8.284], [8.393, 1.799, 9.828], [2.926, 3.522, 11.784], [7.364, 8.308, 6.062], [5.414, 3.716, 13.595], [2.105, 6.207, 7.633], [0.876, 4.95, 12.815], [8.967, 1.576, 5.796], [10.525, 2.62, 12.376], [4.511, 8.769, 7.338], [5.698, 9.133, 9.867], [7.072, 8.589, 7.645], [4.584, 9.181, 5.744], [7.37, 0.67, 10.248], [1.638, 0.623, 11.548], [1.116, 0.447, 8.094], [5.351, 2.998, 12.154], [8.209, 4.13, 6.486], [3.106, 8.949, 5.066], [8.724, 4.446, 12.726], [2.88, 6.255, 12.067], [8.089, 3.178, 10.576], [4.924, 0.704, 11.295], [8.014, 2.541, 6.718], [8.266, 6.064, 8.386], [7.995, 8.256, 12.014], [0.682, 6.831, 7.261], [0.907, 7.991, 6.183], [9.941, 0.106, 12.727], [6.17, 10.329, 10.906], [1.533, 2.036, 8.079], [0.125, 1.2, 11.719], [8.243, 2.182, 8.29], [1.636, 5.112, 10.143], [2.145, 10.183, 7.101], [6.48, 2.259, 6.31], [1.778, 9.651, 10.855], [10.131, 0.107, 7.531], [10.202, 5.732, 6.605], [1.707, 2.353, 14.615], [7.892, 6.78, 5.892], [8.597, 5.654, 6.836], [3.987, 2.076, 7.119], [8.492, 9.428, 5.654], [9.443, 5.522, 10.514], [2.073, 4.867, 11.725], [3.748, 6.548, 9.592], [9.874, 1.284, 10.273], [5.31, 1.259, 6.751], [0.48, 10.253, 5.095], [3.556, 2.077, 9.833], [3.064, 2.584, 8.318], [1.376, 9.998, 9.365], [5.19, 7.223, 11.608], [2.675, 5.5, 8.952], [3.642, 7.23, 11.052], [8.315, 4.603, 11.203], [5.653, 4.817, 20.758], [3.8, 1.19, 15.561], [3.801, 8.626, 22.673], [2.044, 6.724, 20.152], [10.794, 0.301, 20.245], [10.239, 0.392, 15.755], [10.799, 8.626, 22.671], [7.285, 8.828, 20.047], [4.087, 6.374, 20.318], [5.551, 8.3, 24.486], [5.632, -0.582, 20.863], [4.56, 5.839, 15.832], [5.149, 1.78, 20.099], [3.796, 0.653, 22.471], [8.856, 6.94, 17.39], [3.407, 4.299, 19.973], [3.508, 8.575, 19.407], [7.3, 3.374, 22.672], [8.85, -0.533, 20.888], [10.801, 3.378, 22.675], [7.362, 5.885, 20.203], [8.981, 4.755, 20.869], [5.55, 0.607, 24.426], [2.049, 5.859, 24.436], [5.552, 9.738, 22.955], [8.168, 5.807, 15.87], [9.05, 5.858, 24.431], [3.801, 3.377, 22.67], [2.09, -0.477, 20.978], [7.236, -0.013, 18.945], [8.372, 5.188, 18.435], [7.272, 1.239, 20.397], [2.053, 3.048, 24.485], [10.958, 8.872, 19.583], [7.3, 7.153, 24.062], [2.049, 9.74, 22.956], [5.28, 3.522, 19.15], [9.049, 3.048, 24.487], [1.994, 1.597, 19.708], [2.049, 8.301, 24.485], [10.798, 0.654, 22.475], [8.778, 7.294, 20.6], [2.054, 3.43, 18.783], [7.258, 3.1, 19.536], [11.155, 4.381, 19.942], [9.316, 3.503, 19.184], [10.559, 6.294, 20.368], [10.799, 7.154, 24.062], [10.801, 5.905, 22.477], [5.551, 5.857, 24.434], [7.299, 1.902, 24.061], [7.298, 0.653, 22.475], [2.05, 0.607, 24.428], [10.587, 2.348, 16.118], [9.048, 8.299, 24.486], [5.876, 7.313, 20.571], [7.298, 5.901, 22.478], [1.866, 1.735, 17.108], [10.8, 1.902, 24.061], [3.799, 7.155, 24.065], [10.766, 3.461, 17.735], [9.348, 1.86, 20.285], [2.05, 4.492, 22.962], [7.301, 8.624, 22.669], [5.551, 4.491, 22.96], [9.051, 0.606, 24.432], [3.778, 0.154, 20.131], [9.051, 4.49, 22.96], [3.799, 5.905, 22.48], [3.8, 1.902, 24.057], [9.051, 9.74, 22.958], [5.55, 3.048, 24.485], [3.761, 0.122, 17.894], [0.582, 8.75, 11.529], [10.177, 0.444, 18.172], [1.032, 8.944, 14.016], [8.596, 2.685, 16.893], [6.13, 6.182, 12.2], [3.721, 5.832, 17.044], [9.972, 3.764, 14.814], [7.254, 7.005, 12.82], [10.664, 6.725, 18.303], [2.717, 4.67, 17.241], [3.171, 2.104, 14.362], [4.61, 5.871, 18.39], [10.541, 9.16, 12.98], [9.231, 8.325, 13.055], [9.311, 8.862, 16.864], [11.752, 9.311, 17.108], [10.352, 9.971, 16.989], [3.369, 1.336, 17.117], [4.012, 2.569, 17.782], [3.505, 1.398, 13.034], [5.427, 5.36, 13.248], [2.79, 7.089, 17.181], [7.365, 7.515, 18.514], [7.532, 4.059, 16.194], [4.034, 3.399, 14.427], [6.126, 3.952, 17.283], [1.863, 8.087, 18.564]]}, "run_times": ["melt and quench of 2 cells with the learned potential PET-MAD, 64 runs (172 atoms): 2,113 to 5,304 s each on 4 vCPUs (AMD EPYC, Intel Xeon).", "r²SCAN relaxation, 128 runs (172 atoms): 117 to 1,075 s each on 16 vCPUs (AMD EPYC, Intel Xeon).", "HSE06 single point, 4 runs (172 atoms): 440 to 732 s each on 16 vCPUs (AMD EPYC, Intel Xeon)."]}